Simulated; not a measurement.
{"formula": "Ni6SnSi", "space_group": "P4/mmm", "property": "magnetic moments under pressure", "method": {"name": "r²SCAN, from cells of slightly less and more volume with the shape and atoms relaxed, at 0 K", "program": "dft", "known_error": "In our tests of r²SCAN on three strongly magnetic metals, the net moment's fall with pressure was within 12% of the measured one in two of them, but three times too small in YFe₂, and in 29 crystals whose d ln m/d ln V was 1 or more, another meta-GGA found no magnetic order in half, and typically differed by a factor of two in the rest."}, "notes": ["The values leave out spin–orbit coupling."], "caution": "The crystal's structure or ground state is in some doubt; see the notes after the results.", "structure": {"cell": {"a": 3.595, "c": 7.105}, "sites": [["Ni", "1a", 0, 0, 0], ["Ni", "1b", 0, 0, 0.5], ["Ni", "4i", 0, 0.5, 0.2704], ["Sn", "1c", 0.5, 0.5, 0], ["Si", "1d", 0.5, 0.5, 0.5]], "relaxed_in": "r²SCAN", "starting_structure": "a calculated one, made by putting other elements into a structure from the Materials Project or the Crystallography Open Database and relaxing it with the learned potential PET-OMat"}, "values": {"log_moment_slope_with_log_volume": 3.45, "hydrostatic_bulk_modulus_GPa": 208}, "ground_state": {"method": "r²SCAN", "program": "dft", "energy_above_hull_meV_per_atom": 15, "magnetic_order": "ferromagnetic", "kind_of_order_is_decided_in_this_method": false}, "notes_on_the_results": {"notes": ["With 2% less and more volume (steps of 0.02 in ln V), and the shape and atoms relaxed, in the same magnetic order, the pressure changes by +4.36 and −3.95 GPa, which is a bulk modulus of 208 GPa. Each 1% of volume changes a by 0.33% and c by 0.34%.", "The integral of the spin density's size, which is 0.06 μB per atom, changes by −7.05% when squeezed and by +6.75% when stretched, so d ln m/d ln V is 3.45. The net moment changes by −0.019 and +0.018 μB per formula unit.", "The remaining notes are on the crystal's structure and ground state.", "The magnetic order is undecided, since the lowest states are too close to rank with confidence. DFT often gives a metal weak moments that the real one lacks, so this one's may not be real."]}, "run_times": {"this_property": ["r²SCAN relaxation in a fixed cell, 7 runs (8 atoms, 968 k-points, spin-polarised): from 12 s (1 step) to 15 s (3 steps) on 16 vCPUs (AMD EPYC), summing to 95 s."]}}